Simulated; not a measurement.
{"formula": "BiSn3Se6", "space_group": "P2_1/m", "property": "Mössbauer parameters", "of": {"nucleus": "119Sn"}, "method": {"name": "r²SCAN+rVV10", "program": "dft", "known_error": "In our tests its isomer shifts missed 27 measured ones by 0.12 mm/s on average, and its splittings were typically a quarter off, and too large for tin(II)."}, "notes": ["The parameters are for atoms at rest. Velocities are for the γ ray of 23.87 keV. The splitting has the sign of eQVzz, for the excited level's tabulated quadrupole moment Q of −132 mb (Stone, IAEA, INDC(NDS)-0833, 2021). A site's number counts its element's sites in the structure's order.", "The isomer shift is against CaSnO₃ or SnO₂, from the density at the nucleus by a straight line that is fitted to the measured shifts of 27 sites. How well it ranks similar crystals hasn't been tested.", "Spin–orbit coupling is left out, which can move the gradients at and beside Bi and Sn. In our tests it moved some heavy elements' by next to nothing, and Bi's in Bi₂Se₃ by over half."], "values": {"sites": {"Sn1": {"isomer_shift_mm_per_s": 1.73, "quadrupole_splitting_mm_per_s": -0.12, "Vzz_1e21_V_per_m2": 1.39, "asymmetry": 0.55, "Vzz_axis": "at 47° to its shortest bond (to Se)"}, "Sn2": {"isomer_shift_mm_per_s": 3.26, "quadrupole_splitting_mm_per_s": 0.82, "Vzz_1e21_V_per_m2": -9.05, "asymmetry": 0.75, "Vzz_axis": "at 52° to its shortest bond (to Se)"}, "Sn3": {"isomer_shift_mm_per_s": 2.19, "quadrupole_splitting_mm_per_s": -0.31, "Vzz_1e21_V_per_m2": 3.74, "asymmetry": 0.18, "Vzz_axis": "towards a neighbouring Se"}}, "mean_isomer_shift_mm_per_s": 2.39}, "structure": {"cell": {"a": 11.382, "b": 3.9, "c": 13.359, "beta": 111.9}, "sites": [["Bi", "2e", 0.2165, 0.25, 0.0453], ["Sn", "2e", 0.345, 0.25, 0.4185], ["Sn", "2e", 0.6224, 0.25, 0.1894], ["Sn", "2e", 0.9708, 0.25, 0.733], ["Se", "2e", 0.1059, 0.25, 0.419], ["Se", "2e", 0.207, 0.25, 0.7249], ["Se", "2e", 0.5919, 0.25, 0.4289], ["Se", "2e", 0.6184, 0.25, 0.9794], ["Se", "2e", 0.7174, 0.25, 0.7385], ["Se", "2e", 0.9678, 0.25, 0.1035]], "relaxed_in": "r²SCAN+rVV10", "starting_structure": "a calculated one from the Alexandria database"}, "ground_state": {"method": "r²SCAN+rVV10", "program": "dft", "energy_above_hull_meV_per_atom": 69, "magnetic_order": "none"}, "notes_on_the_results": {"notes": ["By Löwdin's projections, Sn1's valence shell holds 1.35 s and 2.04 p electrons, of which the p orbital along the axis of Vzz holds 0.67 electrons, and the two across it 0.68 each on average; Sn2's valence shell holds 1.78 s and 1.87 p electrons, of which the p orbital along the axis of Vzz holds 0.72 electrons, and the two across it 0.57 each on average; Sn3's valence shell holds 1.47 s and 1.99 p electrons, of which the p orbital along the axis of Vzz holds 0.66 electrons, and the two across it 0.67 each on average. These counts move charge from anions to cations, so they compare only between sites with like neighbours, and to about 0.03 electron. In our tests an imbalance of under 0.2 electron followed the gradient poorly. In a few test crystals an s electron was worth about +3.6 mm/s of shift, and a p electron −0.4."]}, "run_times": {"this_property": ["r²SCAN+rVV10 single point with electric field gradients, 2 runs (20 atoms): 33 s (360 k-points) and 52 s (168 k-points) on 16 vCPUs.", "r²SCAN+rVV10 single point (20 atoms, 168 k-points): 89 s on 16 vCPUs (Intel Xeon).", "Together these used 46 vCPU-minutes."]}}